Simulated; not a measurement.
{"formula": "BaGeTeO6", "space_group": "P312", "property": "refractive index and optical absorption", "method": {"name": "r²SCAN by independent particles, moved to HSE06's gap, without excitons, local fields, phonons or spin–orbit coupling", "program": "dft", "known_error": "In our tests on 54 crystals with direct gaps over 1.2 eV, it missed the refractive index measured below the gap by 3% on average, while Abbe numbers were about a quarter too high, and absorption near the edge was often only half the measured."}, "notes": ["If p, d or f levels of Te form a band edge, spin–orbit coupling mixes them, which can brighten a weak or forbidden transition, though not one that parity forbids.", "The remaining notes are on the crystal's structure and ground state.", "The gap in r²SCAN is typically 20 to 30% too narrow, by our tests."], "values": {"refractive_index_at_long_wavelengths": 1.79, "electronic_permittivity": 3.2, "refractive_index_at_589_nm": 1.81, "refractive_index_at_589_nm_by_polarisation": {"across c": 1.82, "along c": 1.8}, "birefringence_at_long_wavelengths": 0.023, "birefringence_at_589_nm": 0.025, "abbe_number": 48, "onset_of_direct_absorption_at_1_per_μm_eV": 5.59, "onset_above_band_gap_eV": 0.57, "onset_of_direct_absorption_at_10_per_μm_eV": 5.88, "direct_absorption_at_589_nm_per_μm": 0, "efficiency_of_an_ideal_solar_cell_0.5_μm_thick_by_direct_absorption_percent": 0.0}, "structure": {"cell": {"a": 5.11, "c": 5.848}, "sites": [["Ba", "1a", 0, 0, 0], ["Ge", "1d", "1/3", "2/3", 0.5], ["Te", "1f", "2/3", "1/3", 0.5], ["O", "6l", 0.0039, 0.3885, 0.6856]], "relaxed_in": "r²SCAN", "starting_structure": "a calculated one, made by putting other elements into a structure from the Materials Project or the Crystallography Open Database and relaxing it with the learned potential PET-OMat"}, "ground_state": {"method": "r²SCAN", "program": "dft", "energy_above_hull_meV_per_atom": 0, "magnetic_order": "none"}, "notes_on_the_results": {"notes": ["Every transition is moved up by 1.10 eV, which makes the least direct gap 5.19 eV, as in HSE06. The band gap in HSE06 is 5.03 eV, and without phonons nothing is absorbed between the two.", "The transition across r²SCAN's least direct gap, at Γ, is forbidden or nearly so: its Kane energy 2|p|²/m is under 0.01 eV. The first transition at that point whose mean Kane energy is 1 eV or more lies 0.45 eV higher.", "Direct absorption that is under 1 per μm, but can still matter in a thick piece, begins at the least direct gap of 5.19 eV.", "The polarisations' onsets lie close together: their spread, from where one reaches 1 per μm to where all do, is 0.08 eV.", "Up to 12 eV, the mean ε₂, smoothed, has peaks of 2.2 at 6.6 eV, 5.1 at 10.6 eV and 4.9 at 11.5 eV.", "The onsets share the error of HSE06's gap. In our tests on crystals other than halides to which it gave 4 to 6 eV, HSE06 missed 14 measured band gaps by 0.4 eV on average, nearly always too narrow, and 28 edges of absorption by as much, either way."]}, "run_times": {"this_property": ["HSE06 single point with band energies (9 atoms, 4×4×4 k-mesh, bands at 1 k-point): 18 s on 16 vCPUs (AMD EPYC).", "r²SCAN single point with independent-particle optics, 2 runs (9 atoms, 150 k-points): 11 s (1 k-point for the optics, 22 empty bands) and 12 min (34 empty bands) on 4 vCPUs (AMD EPYC).", "Together these used 55 vCPU-minutes."]}}